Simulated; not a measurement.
{"formula": "SrTi(AsO4)2", "space_group": "P-3", "property": "band gap", "method": {"name": "HSE06, without phonons or spin–orbit coupling, but for the values that name the coupling", "program": "dft"}, "notes": ["HSE06's band edges were sought on its k-mesh, at points where the ground state's bands lie at or near their edges, and where its own levels pointed to a narrower gap. So a place that symmetry doesn't fix is usually taken from those bands, and is only rough.", "Coordinates of k are in the reciprocal axes of the conventional cell."], "values": {"band_gap_eV": 4.31, "gap_type": "indirect", "valence_top_at": "near k = (0.33, 0.33, 0.13)", "conduction_bottom_at": "M", "least_direct_gap_eV": 4.52, "least_direct_gap_at": "near k = (0.16, 0.42, 0.06)", "band_gap_with_spin_orbit_eV": 4.3}, "structure": {"cell": {"a": 5.113, "c": 7.154}, "sites": [["Sr", "1a", 0, 0, 0], ["Ti", "1b", 0, 0, 0.5], ["As", "2d", "1/3", "2/3", 0.2574], ["O", "2d", "1/3", "2/3", 0.0264], ["O", "6g", 0.0596, 0.3242, 0.3334]], "relaxed_in": "r²SCAN", "starting_structure": "a calculated one from the Alexandria database"}, "ground_state": {"method": "r²SCAN", "program": "dft", "energy_above_hull_meV_per_atom": 49, "band_gap_eV": 3.03, "magnetic_order": "none"}, "notes_on_the_results": {"notes": ["The gap with spin–orbit coupling is HSE06's, less the 0.01 eV that the coupling takes from the gap in r²SCAN on this structure."], "on_the_method": {"known_error": "In our tests on 35 oxides of early transition metals to which it gave over 4 eV, HSE06's gap was always wider than the measured one, mostly an edge of absorption, by 1.0 eV on average."}}, "run_times": {"this_property": ["HSE06 single point with band energies (12 atoms, 36 k-points, bands at 5 k-points): 15 s on 16 vCPUs (AMD EPYC).", "r²SCAN+SOC single point with band energies (12 atoms, 72 k-points, with a search for the band edges over many further k-points): 8 s on 16 vCPUs (AMD EPYC).", "Together these used 6.1 vCPU-minutes.", "Of these, the runs added for a study of the band edges with spin–orbit coupling (methods run: r²SCAN+SOC) used 2.1 vCPU-minutes.", "A calculation may also rest on runs that weren't added for it."]}}